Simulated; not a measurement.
{"formula": "BaBPO5", "space_group": "P3_121", "property": "lattice thermal conductivity", "of": {"temperature_K": 600}, "method": {"name": "the phonons' Boltzmann equation with three-phonon, four-phonon and isotope scattering, and wave-like tunnelling between branches, on forces from r²SCAN", "program": "The DFT code, phono3py 4.13 and FourPhonon 1.3, with our own scripts for the force constants", "known_error": "In our test of r²SCAN near 300 K on 7 crystals with such strongly damped phonons, it was typically a factor of 1.4 from the measured value, and mostly too low."}, "notes": ["The conductivity is a mean over directions, for the perfect lattice as it is at 0 K, whether or not that survives to this temperature.", "The force constants were fitted to the forces in 58 randomly displaced supercells, with Born charges found by perturbation theory with r²SCAN.", "The strongest bonds set the cubic forces' share, which says little of a loosely held atom.", "The carriers' medians are weighted by the heat that each mode carries, and that of the free path needn't be the product of the other two. These medians follow whichever modes still carry the heat, so more scattering can raise them.", "The carriers' speed along a direction is only its part that way, and the figures that name no direction are of the mean.", "Branches are counted from the lowest at each wavevector.", "The phonons' mesh has 343 wavevectors, and a listed mode's share of the heat is that of all its equivalent wavevectors together. The modes nearest Γ also stand for the longer waves that the mesh misses, so their shares, and those of the lowest frequencies, depend on the mesh. The four-phonon rates are sampled at random, so the lifetime and share of a mode that is scattered mostly that way can be far off.", "Tunnelling between branches is in the conductivity, and is left out of the shares of the heat and of the medians.", "The grains' walls are taken to scatter every phonon. The values by axis within one grain have the bulk crystal's tunnelling.", "An element's sites are numbered in the order in which the structure lists them.", "Wavevectors q are in the reciprocal axes of the conventional cell.", "The remaining notes are on the crystal's structure and ground state.", "The gap in r²SCAN is typically 20 to 30% too narrow, by our tests."], "caution": "Some of these results are doubtful; see the notes after them.", "structure": {"cell": {"a": 7.136, "c": 6.996}, "sites": [["Ba", "3a", 0.3939, 0, "1/3"], ["B", "3a", 0.9068, 0, "1/3"], ["P", "3b", 0.389, 0, "5/6"], ["O", "3b", 0.9596, 0, "5/6"], ["O", "6c", 0.1391, 0.3216, 0.0368], ["O", "6c", 0.1432, 0.5702, 0.2994]], "relaxed_in": "r²SCAN", "starting_structure": "a calculated one from the Materials Project"}, "values": {"conductivity_W_per_m_K": 1.6, "conductivity_by_axis_W_per_m_K": {"a": 0.93, "b": 0.93, "c": 3.0}, "isotopically_pure_conductivity_W_per_m_K": 1.7, "conductivity_in_100_nm_grains_W_per_m_K": 1.5, "conductivity_by_axis_within_one_100_nm_grain_W_per_m_K": {"a": 0.85, "b": 0.85, "c": 2.8}, "frequency_below_which_heat_is_carried_in_100_nm_grains_cm-1": {"50%": 136, "90%": 713}, "percent_of_heat_by_the_lowest_three_branches_in_100_nm_grains": 45, "lattice_thermal_diffusivity_mm2_per_s": 0.6, "isochoric_heat_capacity_MJ_per_m3_K": 2.72, "heat_carriers": {"median_free_path_nm": 2.7, "median_speed_km_per_s": 2.9, "median_lifetime_ps": 0.96, "percent_of_heat_capacity_that_carries_half_the_heat": 1.8}, "heat_carriers_along_the_best_direction": {"median_speed_km_per_s": 2.7, "median_lifetime_ps": 0.54, "percent_of_heat_capacity_that_carries_half_the_heat": 2.2}, "heat_carriers_along_the_worst_direction": {"median_speed_km_per_s": 2.0, "median_lifetime_ps": 4.0, "percent_of_heat_capacity_that_carries_half_the_heat": 0.12}, "frequency_below_which_heat_is_carried_cm-1": {"50%": 77, "90%": 702}, "percent_of_heat_by_frequency_cm-1": {"0 to 100": 52, "100 to 200": 6, "200 to 300": 7, "300 to 400": 1, "400 to 500": 8, "500 to 600": 6, "600 to 700": 9, "700 to 800": 6, "over 800": 4}, "percent_of_heat_by_branch": {"1": 18, "2": 17, "3": 15, "4": 1, "5": 1, "6": 0, "7 to 72": 48}, "modes_that_carry_the_most_heat": [{"branch": 3, "at": "q = (1/7, 0, 0)", "equivalent_wavevectors": 6, "frequency_cm-1": 44, "speed_km_per_s": 5.2, "lifetime_ps": 4.5, "percent_of_heat": 5.1}, {"branch": 1, "at": "q = (1/7, 0, 0)", "equivalent_wavevectors": 6, "frequency_cm-1": 22, "speed_km_per_s": 2.6, "lifetime_ps": 15, "percent_of_heat": 4.3}, {"branch": 3, "at": "q = (1/7, 0, 1/7)", "equivalent_wavevectors": 6, "frequency_cm-1": 59, "speed_km_per_s": 5.3, "lifetime_ps": 3.3, "percent_of_heat": 3.3}, {"branch": 1, "at": "q = (0, 0, 1/7)", "equivalent_wavevectors": 2, "frequency_cm-1": 18, "speed_km_per_s": 3.2, "lifetime_ps": 24, "percent_of_heat": 3.2}, {"branch": 2, "at": "q = (1/7, 0, 0)", "equivalent_wavevectors": 6, "frequency_cm-1": 25, "speed_km_per_s": 3.1, "lifetime_ps": 8.1, "percent_of_heat": 3.2}, {"branch": 3, "at": "q = (0, 1/7, 1/7)", "equivalent_wavevectors": 6, "frequency_cm-1": 56, "speed_km_per_s": 4.9, "lifetime_ps": 3.2, "percent_of_heat": 2.7}, {"branch": 2, "at": "q = (0, 0, 1/7)", "equivalent_wavevectors": 2, "frequency_cm-1": 20, "speed_km_per_s": 2.6, "lifetime_ps": 27, "percent_of_heat": 2.4}, {"branch": 3, "at": "q = (0, 0, 1/7)", "equivalent_wavevectors": 2, "frequency_cm-1": 47, "speed_km_per_s": 6.1, "lifetime_ps": 3.8, "percent_of_heat": 1.9}], "heat_capacity_weighted_anharmonic_linewidth_percent_of_frequency": 5.4, "that_linewidth_without_four_phonon_scattering_percent": 3.1, "cubic_forces_at_classical_thermal_displacements_percent_of_harmonic": 18, "four_phonon_percent_of_heat_carrying_phonons_scattering": 24, "tunnelling_percent_of_conductivity": 36}, "ground_state": {"method": "r²SCAN", "program": "dft", "energy_above_hull_meV_per_atom": 0, "magnetic_order": "none"}, "notes_on_the_results": {"notes": ["The conductivity would be 26% higher without four-phonon scattering, and unchanged in the relaxation-time approximation.", "Our own correction for the longest sound waves, which phono3py's mesh samples poorly, gives 8% of the conductivity.", "Tunnelling isn't calculated again for the mean values without four-phonon scattering, with one isotope of each element and in grains, but is held at 0.58 W/(m K).", "By the fitted force constants, the lowest optical mode at Γ is 84 cm⁻¹, with 64% of its kinetic energy on Ba and 32% on O (22% on O3); and the lowest mode of the waves that double the cell, at M, is 48 cm⁻¹, moving the atoms mostly along c, with 49% of its kinetic energy on Ba and 36% on O (15% on O3 and 14% on O2).", "At 600 K its phonons are strongly damped. Heat then also shifts their frequencies, which is left out, and can change the value by a third or more.", "A separate calculation of its harmonic spectrum, by frozen waves, found no imaginary mode at its own wavevectors."]}, "run_times": {"this_property": ["Drawing of randomly displaced supercells: 2 s on 4 vCPUs (AMD EPYC).", "r²SCAN single point, 56 runs: from 7 s (72 atoms, 4 k-points) to 38 s (120 atoms, 4 k-points) on 16 vCPUs, summing to 13 min.", "r²SCAN single point, 6 runs (2 k-points): from 14 s (72 atoms) to 21 s (96 atoms) on 4 vCPUs (AMD EPYC), summing to 1.9 min.", "r²SCAN DFPT permittivity and Born charges with their ground state (24 atoms, 48 k-points, further k-points of its own for the field's response): 16 s on 16 vCPUs (AMD EPYC).", "phono3py and FourPhonon, phonon Boltzmann transport with three-phonon scattering and randomly sampled four-phonon processes, after a fit of force constants to given forces (24 atoms, 343 three-phonon q-points): 6.4 min on 16 vCPUs (Intel Xeon).", "Together these used 5.5 vCPU-hours."]}}